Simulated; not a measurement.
{"material": "amorphous Sr₀.₇Hf₀.₃O₁.₃ on InGaSb₂", "family": "amorphous insulators on silicon, germanium and other cubic channels", "design": {"channel": "InGaSb2", "host": "Sr", "guest": "Hf", "share": 0.3, "nitrogen": 0}, "what": "one cell of amorphous Sr₀.₇Hf₀.₃O₁.₃", "formula": "Hf13Sr30O56", "method": "Quenched from the melt with the learned potential PET-MAD, which also gave the vibrations, and relaxed with its cell in r²SCAN (our DFT code). The gap with vibrations is from one snapshot, so its difference from the gap at rest is noisy. A gap is at Γ. It passes over one filled level for every 20 anions, and up to as many empty ones that are spread over fewer than ten atoms. Our DFT code is version 0.2.0, and VASP is version 6.6.1, in our patched build r10. PET-MAD gives forces in two ways, as the gradient of its energy and by a quicker direct prediction, which needn't agree with it. This cell was quenched with the gradient, and the glasses in the method's own check against measurements with the direct forces. The optical permittivity is from r²SCAN in VASP.", "check_against_measurements": {"summary": "This method failed its check, against internal photoemission from one group on 12 channels and photoemission from seven groups on silicon. Between channels, a change in the insulator's conduction edge over the channel's valence edge was 0.68 eV off (root mean square), where 0.5 was allowed and predicting no change gives 0.70. A change of insulator was 0.69 eV off for electrons, against 0.64, and 0.87 for holes, against 0.92. Without silica, both were about twice as far off as predicting no change. Against internal photoemission, the conduction edges of insulators other than silica lay 0.5 eV too low on silicon, on average, and 0.5 eV too high on germanium. Barriers for holes were 0.7 eV too high on average, and Al₂O₃'s and HfO₂'s on silicon 0.9 to 2.3 eV too high. Nine of the alloy channels weren't compared, SiGe among them. The channel's gap, which the barrier for electrons subtracts, is unchecked, as are the density, the permittivity and the bonds.", "properties": {}}, "caveats": ["By our own rule, a cell is partly crystallised if its cations' strongest Bragg peak is over half a perfect crystal's. Glassy ones have 0.15 to 0.4 of it, and some lie between.", "The hybrid's gaps of these glasses can miss those of real films by about 2 eV either way. Silica's is 9.9 eV against a measured 8.9 (Afanas'ev and Stesmans, 2000)."], "quench_ps": 13.8, "partly_crystallised": false, "density_g_cm3": 5.656, "optical_permittivity_zz": 3.335, "gap_ev": {"r2scan": 2.986, "hse06": 3.945, "dielectric_dependent_pbe0": 5.099, "dielectric_dependent_pbe0_with_vibrations": 4.826}, "cations": {"Hf": {"anions_around": 5.308, "median_bond_angstrom": 2.052}, "Sr": {"anions_around": 5.9, "median_bond_angstrom": 2.552}}, "largest_force_left_ev_angstrom": 0.023, "structure_from_learned_potential": {"lattice_angstrom": [[12.024, 0.0, 0.0], [0.0, 12.024, 0.0], [0.0, 0.0, 12.024]], "sites_fractional": [["O", 0.0994, 0.9968, 0.2818], ["Sr", 0.932, 0.3492, 0.1987], ["O", 0.8618, 0.5242, 0.1611], ["O", 0.5164, 0.5874, 0.5357], ["Sr", 0.2964, 0.181, 0.6409], ["Sr", 0.9665, 0.7387, 0.6903], ["O", 0.6737, 0.1103, 0.89], ["Sr", 0.7274, 0.1188, 0.6846], ["O", 0.3362, 0.7496, 0.5156], ["O", 0.7459, 0.3355, 0.6123], ["Hf", 0.6088, 0.103, 0.3317], ["O", 0.8117, 0.7846, 0.1044], ["Sr", 0.9338, 0.1032, 0.3547], ["O", 0.3356, 0.2556, 0.4412], ["O", 0.7657, 0.6851, 0.3231], ["Hf", 0.6614, 0.6485, 0.4554], ["Hf", 0.5196, 0.1549, 0.892], ["Sr", 0.7468, 0.138, 0.0761], ["O", 0.7477, 0.0193, 0.2983], ["Sr", 0.445, 0.6652, 0.1245], ["O", 0.8032, 0.8103, 0.8135], ["O", 0.8415, 0.9208, 0.6104], ["Sr", 0.0284, 0.0296, 0.6448], ["Hf", 0.899, 0.6766, 0.1969], ["O", 0.2822, 0.6695, 0.2896], ["O", 0.2552, 0.1506, 0.1898], ["O", 0.2647, 0.5412, 0.8266], ["O", 0.0305, 0.6798, 0.0943], ["O", 0.4624, 0.2066, 0.7515], ["Sr", 0.8784, 0.8236, 0.4431], ["Sr", 0.2573, 0.0746, 0.3854], ["O", 0.6011, 0.7168, 0.7612], ["Hf", 0.199, 0.3506, 0.4269], ["O", 0.0023, 0.7209, 0.319], ["O", 0.6532, 0.1547, 0.4879], ["O", 0.6815, 0.4754, 0.4324], ["Sr", 0.5046, 0.8746, 0.8564], ["O", 0.5458, 0.8236, 0.0657], ["O", 0.7633, 0.5083, 0.8872], ["Sr", 0.9484, 0.8337, 0.9572], ["Sr", 0.1985, 0.7213, 0.8794], ["Hf", 0.6415, 0.4216, 0.9594], ["Hf", 0.3942, 0.6358, 0.4099], ["O", 0.1676, 0.6565, 0.6504], ["O", 0.1555, 0.1424, 0.7605], ["O", 0.1472, 0.3663, 0.2672], ["Sr", 0.6811, 0.4826, 0.2294], ["O", 0.2978, 0.389, 0.6571], ["Sr", 0.1898, 0.5606, 0.1319], ["Sr", 0.1321, 0.6454, 0.4476], ["O", 0.587, 0.5356, 0.0605], ["O", 0.7808, 0.6712, 0.5818], ["O", 0.2776, 0.9839, 0.5711], ["O", 0.1161, 0.881, 0.757], ["O", 0.108, 0.213, 0.4713], ["O", 0.64, 0.8106, 0.4934], ["O", 0.8634, 0.2881, 0.3874], ["Sr", 0.2231, 0.0101, 0.8787], ["Hf", 0.1928, 0.3008, 0.1133], ["O", 0.5348, 0.6584, 0.318], ["O", 0.6049, 0.2821, 0.3177], ["O", 0.4776, 0.0029, 0.3485], ["Hf", 0.7173, 0.3116, 0.4535], ["O", 0.3411, 0.8166, 0.7544], ["O", 0.5463, 0.4599, 0.818], ["Sr", 0.1509, 0.8085, 0.2004], ["O", 0.9152, 0.1724, 0.7102], ["Hf", 0.172, 0.4936, 0.6939], ["Sr", 0.461, 0.2807, 0.1761], ["O", 0.0087, 0.677, 0.862], ["Sr", 0.0269, 0.2452, 0.8582], ["O", 0.518, 0.2915, 0.9829], ["O", 0.1082, 0.4552, 0.5254], ["Sr", 0.4278, 0.9772, 0.1331], ["Sr", 0.4255, 0.6342, 0.7119], ["O", 0.0773, 0.8312, 0.5312], ["Sr", 0.6959, 0.6987, 0.9468], ["O", 0.0396, 0.4225, 0.7606], ["Sr", 0.3715, 0.3807, 0.8618], ["O", 0.3227, 0.4873, 0.4266], ["O", 0.107, 0.9402, 0.0395], ["O", 0.2784, 0.73, 0.0588], ["O", 0.955, 0.1464, 0.1553], ["O", 0.7382, 0.3355, 0.073], ["Sr", 0.6984, 0.5149, 0.6989], ["Hf", 0.1019, 0.0718, 0.1332], ["Sr", 0.4606, 0.3838, 0.5349], ["Hf", 0.7116, 0.8242, 0.6729], ["O", 0.0697, 0.3899, 0.0503], ["Hf", 0.2204, 0.836, 0.627], ["Sr", 0.9543, 0.5174, 0.9432], ["O", 0.152, 0.1765, 0.0041], ["O", 0.416, 0.0374, 0.9442], ["O", 0.3171, 0.3947, 0.0784], ["Sr", 0.9579, 0.3243, 0.5907], ["Sr", 0.4773, 0.9173, 0.5376], ["O", 0.5673, 0.1111, 0.1633], ["Sr", 0.661, 0.8366, 0.2338], ["O", 0.6024, 0.9467, 0.6949]]}, "structure_after_r2scan": {"lattice_angstrom": [[12.059, -0.581, 0.254], [-0.581, 12.147, -0.002], [0.254, -0.002, 11.747]], "sites_fractional": [["O", 0.066, 0.9839, 0.2994], ["Sr", 0.9426, 0.3617, 0.2451], ["O", 0.8758, 0.5217, 0.1588], ["O", 0.5422, 0.5815, 0.5296], ["Sr", 0.2743, 0.1744, 0.6567], ["Sr", 0.9715, 0.7086, 0.6856], ["O", 0.6256, 0.1081, 0.8939], ["Sr", 0.6926, 0.1413, 0.6957], ["O", 0.3604, 0.7426, 0.5239], ["O", 0.6526, 0.3234, 0.6017], ["Hf", 0.5797, 0.1086, 0.3], ["O", 0.8381, 0.7759, 0.0885], ["Sr", 0.8485, 0.0798, 0.3782], ["O", 0.3496, 0.267, 0.4255], ["O", 0.8079, 0.7077, 0.3132], ["Hf", 0.6908, 0.6518, 0.435], ["Hf", 0.4839, 0.1477, 0.9551], ["Sr", 0.7394, 0.1538, 0.0604], ["O", 0.7031, 0.0302, 0.238], ["Sr", 0.4564, 0.6423, 0.1068], ["O", 0.8452, 0.8552, 0.7595], ["O", 0.8471, 0.9447, 0.5328], ["Sr", 0.9809, 0.0074, 0.6806], ["Hf", 0.924, 0.6751, 0.18], ["O", 0.3234, 0.6741, 0.2895], ["O", 0.215, 0.1765, 0.2246], ["O", 0.272, 0.5404, 0.8328], ["O", 0.0596, 0.6996, 0.0713], ["O", 0.3867, 0.1801, 0.8277], ["Sr", 0.956, 0.8282, 0.4175], ["Sr", 0.2392, 0.0738, 0.4025], ["O", 0.6268, 0.7312, 0.7466], ["Hf", 0.2127, 0.3551, 0.4437], ["O", 0.0463, 0.6879, 0.2984], ["O", 0.6566, 0.1356, 0.4509], ["O", 0.7175, 0.4777, 0.4151], ["Sr", 0.5262, 0.8894, 0.8531], ["O", 0.5716, 0.8107, 0.0497], ["O", 0.7581, 0.4953, 0.845], ["Sr", 0.9707, 0.8425, 0.9399], ["Sr", 0.2027, 0.7117, 0.894], ["Hf", 0.6296, 0.4223, 0.9359], ["Hf", 0.4272, 0.6397, 0.4106], ["O", 0.1691, 0.6504, 0.6682], ["O", 0.1196, 0.1283, 0.7702], ["O", 0.1454, 0.3846, 0.2913], ["Sr", 0.6833, 0.4753, 0.2054], ["O", 0.2848, 0.3777, 0.6561], ["Sr", 0.1855, 0.5756, 0.1585], ["Sr", 0.1667, 0.64, 0.4523], ["O", 0.6108, 0.5467, 0.0357], ["O", 0.797, 0.6861, 0.5648], ["O", 0.2969, 0.9831, 0.5853], ["O", 0.1248, 0.8657, 0.7753], ["O", 0.1272, 0.2157, 0.5024], ["O", 0.6359, 0.7997, 0.4743], ["O", 0.8601, 0.2793, 0.4256], ["Sr", 0.2246, 0.0283, 0.893], ["Hf", 0.1803, 0.3182, 0.1278], ["O", 0.5669, 0.6405, 0.2981], ["O", 0.6064, 0.2871, 0.3017], ["O", 0.4479, 0.0059, 0.3383], ["Hf", 0.7035, 0.3098, 0.4441], ["O", 0.3543, 0.81, 0.7613], ["O", 0.5303, 0.4584, 0.7989], ["Sr", 0.1687, 0.827, 0.1869], ["O", 0.8828, 0.1686, 0.7359], ["Hf", 0.1752, 0.4881, 0.7037], ["Sr", 0.4246, 0.2907, 0.2108], ["O", 0.9417, 0.6645, 0.8708], ["Sr", 0.0154, 0.2363, 0.8814], ["O", 0.4971, 0.3109, 0.0017], ["O", 0.1129, 0.4542, 0.5367], ["Sr", 0.4335, 0.9128, 0.138], ["Sr", 0.4407, 0.6429, 0.7106], ["O", 0.1063, 0.8145, 0.5334], ["Sr", 0.7328, 0.6951, 0.9149], ["O", 0.0414, 0.4103, 0.7772], ["Sr", 0.3562, 0.3749, 0.8774], ["O", 0.3356, 0.4977, 0.439], ["O", 0.1015, 0.959, 0.0556], ["O", 0.3045, 0.7482, 0.0641], ["O", 0.9423, 0.16, 0.1715], ["O", 0.7383, 0.3461, 0.0353], ["Sr", 0.6891, 0.5185, 0.6696], ["Hf", 0.0807, 0.0827, 0.1601], ["Sr", 0.4623, 0.3895, 0.5548], ["Hf", 0.729, 0.8389, 0.6362], ["O", 0.0635, 0.3997, 0.0704], ["Hf", 0.235, 0.8344, 0.6453], ["Sr", 0.927, 0.4879, 0.945], ["O", 0.1525, 0.191, 0.0189], ["O", 0.3991, 0.0007, 0.975], ["O", 0.3123, 0.4193, 0.0986], ["Sr", 0.9725, 0.3002, 0.6016], ["Sr", 0.4881, 0.9235, 0.5251], ["O", 0.5252, 0.13, 0.1361], ["Sr", 0.6897, 0.826, 0.2096], ["O", 0.6227, 0.9519, 0.6719]]}, "run_times": ["r²SCAN and HSE06 on the channel's crystal in our DFT code (8 atoms): 296 s on 16 vCPUs (Intel Xeon).", "melt and quench of the insulator on the channel with PET-MAD, 10 runs (261 atoms): 684 to 2,355 s each on 16 vCPUs (AMD EPYC, Intel Xeon).", "r²SCAN relaxation of the stack in our DFT code, 10 runs (261 atoms): 625 to 1,396 s each on 16 vCPUs (AMD EPYC, Intel Xeon).", "melt, quench and vibrations of the glass with PET-MAD, on its energy's gradient, 6 runs (99 atoms): 1,680 to 2,573 s each on 4 vCPUs (Intel Xeon).", "r²SCAN relaxation of the glass in our DFT code, 6 runs (99 atoms): 107 to 550 s each on 16 vCPUs (AMD EPYC).", "levels of the glass in our DFT code, once with HSE06 and twice with dielectric-dependent PBE0, 6 runs (99 atoms): 433 to 685 s each on 16 vCPUs (AMD EPYC, Intel Xeon)."]}